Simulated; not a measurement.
{"formula": "MnS", "space_group": "Fm-3m", "property": "magnetic order and moments", "units": {"net spin moment": "μB per formula unit", "spin moment of Mn": "μB"}, "notes": ["An atom's calculated moment is the spin within a sphere whose radius is about 0.4 of its shortest bond. That isn't what is measured: in an ionic crystal it leaves out part of the ion's spin, a tenth in one test. So no difference from a measured moment is worked out.", "The measured volume is a single paper's, mostly at room temperature, and other papers' can differ from it by 1 or 2%.", "A ground state's magnetic order is among collinear orders.", "A ground state's net spin moment is of the spins alone.", "A ground state's spin moment of Mn is of the spin within an atomic sphere.", "A hybrid's magnetic order is among a few collinear orders from r²SCAN's search.", "The starting structure is a measured one from the Crystallography Open Database, with 2 atoms in the primitive cell.", "The ground states with a U are in PBE+U (U = 3.9 eV on Mn).", "Each ground state has the lowest of a few collinear magnetic orders, which needn't be the real crystal's.", "A method without structure_from relaxed the crystal itself. Its time sums all of its runs on this crystal, with any search of magnetic orders. A method with structure_from starts from that ground state, whose runs its time leaves out, and so does one with relaxed_again_from, which then relaxes the crystal by its own method. Runs on elements and free atoms, which many crystals share, are mostly left out too. Machines differ, so like runs' times can differ severalfold. K-points are counted before symmetry."], "notes_on_several_methods": [{"methods": ["LDA", "AM05", "PBEsol", "optB86b-vdW", "rev-vdW-DF2", "vdW-DF-cx"], "note": "The ground state's runs didn't search the filling of the open d or f shell, so a state of lower energy, perhaps with a gap, may have been missed."}], "caution": "Some of these results are doubtful; see the notes after them.", "calculated": {"the local density approximation": [{"method": "LDA", "program": "our DFT code", "values": {"magnetic order": "ferromagnetic", "net spin moment": 3.59, "spin moment of Mn": 3.2}, "vCPU_hours": 0.42, "longest_run": "Our DFT code, LDA relaxation (2 atoms, 20×20×20 k-mesh, spin-polarised, 4 steps): 28 s on 4 vCPUs (Intel Xeon)"}], "GGAs": [{"method": "AM05", "program": "VASP 6.6.1", "qualified_as": {"net spin moment": "in its own antiferromagnetic order"}, "values": {"magnetic order": "antiferromagnetic", "net spin moment": 0.0, "spin moment of Mn": 2.98}}, {"method": "BLYP", "program": "our DFT code", "qualified_as": {"net spin moment": "in its own antiferromagnetic order"}, "values": {"magnetic order": "antiferromagnetic", "net spin moment": 0.0, "spin moment of Mn": 4.14}, "vCPU_hours": 0.11, "longest_run": "Our DFT code, BLYP single point (8 atoms, 432 k-points, spin-polarised, light settings): 13 s on 4 vCPUs (Intel Xeon)"}, {"method": "PBE", "program": "VASP 6.6.1", "qualified_as": {"net spin moment": "in its own antiferromagnetic order"}, "values": {"magnetic order": "antiferromagnetic", "net spin moment": 0.0, "spin moment of Mn": 4.09}}, {"method": "PBE", "program": "our DFT code", "qualified_as": {"net spin moment": "in its own antiferromagnetic order"}, "values": {"magnetic order": "antiferromagnetic", "net spin moment": 0.0, "spin moment of Mn": 4.09}, "vCPU_hours": 0.08, "longest_run": "Our DFT code, PBE relaxation (2 atoms, 19×19×19 k-mesh, spin-polarised, 7 steps): 16 s on 4 vCPUs (AMD EPYC)"}, {"method": "PBEsol", "program": "our DFT code", "qualified_as": {"magnetic order": "its energy against the other sort of order wasn't established", "net spin moment": "in its own antiferromagnetic order"}, "values": {"magnetic order": "antiferromagnetic", "net spin moment": 0.0, "spin moment of Mn": 2.98}, "vCPU_hours": 0.7, "longest_run": "Our DFT code, PBEsol relaxation (8 atoms, 324 k-points, spin-polarised, 16 steps): 1.9 min on 4 vCPUs (AMD EPYC)"}, {"method": "PBEsol", "program": "VASP 6.6.1", "qualified_as": {"magnetic order": "its energy against the other sort of order wasn't established", "net spin moment": "in its own antiferromagnetic order"}, "values": {"magnetic order": "antiferromagnetic", "net spin moment": 0.0, "spin moment of Mn": 3.01}}, {"method": "revPBE", "program": "our DFT code", "qualified_as": {"net spin moment": "in its own antiferromagnetic order"}, "values": {"magnetic order": "antiferromagnetic", "net spin moment": 0.0, "spin moment of Mn": 4.17}, "vCPU_hours": 0.099, "longest_run": "Our DFT code, revPBE relaxation (2 atoms, 14×14×14 k-mesh, spin-polarised, 6 steps): 17 s on 4 vCPUs (Intel Xeon)"}, {"method": "RPBE", "program": "our DFT code", "qualified_as": {"net spin moment": "in its own antiferromagnetic order"}, "values": {"magnetic order": "antiferromagnetic", "net spin moment": 0.0, "spin moment of Mn": 4.19}, "vCPU_hours": 0.1, "longest_run": "Our DFT code, RPBE relaxation (2 atoms, 18×18×18 k-mesh, spin-polarised, 4 steps): 13 s on 4 vCPUs (AMD EPYC)"}], "GGAs with dispersion forces": [{"method": "BEEF-vdW", "program": "VASP 6.6.1", "qualified_as": {"net spin moment": "in its own antiferromagnetic order"}, "values": {"magnetic order": "antiferromagnetic", "net spin moment": 0.0, "spin moment of Mn": 4.23}}, {"method": "optB86b-vdW", "program": "VASP 6.6.1", "qualified_as": {"net spin moment": "in its own antiferromagnetic order"}, "values": {"magnetic order": "antiferromagnetic", "net spin moment": 0.0, "spin moment of Mn": 3.37}}, {"method": "optB88-vdW", "program": "VASP 6.6.1", "qualified_as": {"net spin moment": "in its own antiferromagnetic order"}, "values": {"magnetic order": "antiferromagnetic", "net spin moment": 0.0, "spin moment of Mn": 4.08}}, {"method": "PBE+D3", "program": "our DFT code", "qualified_as": {"net spin moment": "in its own antiferromagnetic order"}, "caution": "Some of these results are doubtful; see the notes after them.", "values": {"magnetic order": "antiferromagnetic", "net spin moment": 0.0, "spin moment of Mn": 3.99}, "vCPU_hours": 0.48, "longest_run": "Our DFT code, PBE+D3 relaxation (8 atoms, 288 k-points, spin-polarised, 25 steps): 5.1 min on 4 vCPUs (AMD EPYC)"}, {"method": "rev-vdW-DF2", "program": "VASP 6.6.1", "qualified_as": {"net spin moment": "in its own antiferromagnetic order"}, "values": {"magnetic order": "antiferromagnetic", "net spin moment": 0.0, "spin moment of Mn": 3.33}}, {"method": "revPBE+D3", "program": "our DFT code", "qualified_as": {"net spin moment": "in its own antiferromagnetic order"}, "caution": "Some of these results are doubtful; see the notes after them.", "values": {"magnetic order": "antiferromagnetic", "net spin moment": 0.0, "spin moment of Mn": 4.0}, "vCPU_hours": 0.4, "longest_run": "Our DFT code, revPBE+D3 relaxation (8 atoms, 288 k-points, spin-polarised, 24 steps): 3.2 min on 4 vCPUs (AMD EPYC)"}, {"method": "rVV10", "program": "VASP 6.6.1", "qualified_as": {"net spin moment": "in its own antiferromagnetic order"}, "values": {"magnetic order": "antiferromagnetic", "net spin moment": 0.0, "spin moment of Mn": 4.07}}, {"method": "vdW-DF-cx", "program": "VASP 6.6.1", "qualified_as": {"net spin moment": "in its own antiferromagnetic order"}, "values": {"magnetic order": "antiferromagnetic", "net spin moment": 0.0, "spin moment of Mn": 3.28}}, {"method": "vdW-DF2", "program": "VASP 6.6.1", "qualified_as": {"net spin moment": "in its own antiferromagnetic order"}, "values": {"magnetic order": "antiferromagnetic", "net spin moment": 0.0, "spin moment of Mn": 4.18}}, {"method": "vdW-DF3-opt2", "program": "VASP 6.6.1", "qualified_as": {"net spin moment": "in its own antiferromagnetic order"}, "values": {"magnetic order": "antiferromagnetic", "net spin moment": 0.0, "spin moment of Mn": 4.02}}], "meta-GGAs": [{"method": "LAK", "program": "VASP 6.6.1", "qualified_as": {"net spin moment": "in its own antiferromagnetic order"}, "values": {"magnetic order": "antiferromagnetic", "net spin moment": 0.0, "spin moment of Mn": 4.38}}, {"method": "MS2", "program": "VASP 6.6.1", "qualified_as": {"net spin moment": "in its own antiferromagnetic order"}, "values": {"magnetic order": "antiferromagnetic", "net spin moment": 0.0, "spin moment of Mn": 4.26}}, {"method": "OFR2", "program": "VASP 6.6.1", "qualified_as": {"net spin moment": "in its own antiferromagnetic order"}, "values": {"magnetic order": "antiferromagnetic", "net spin moment": 0.0, "spin moment of Mn": 4.12}}, {"method": "revTPSS", "program": "VASP 6.6.1", "qualified_as": {"net spin moment": "in its own antiferromagnetic order"}, "values": {"magnetic order": "antiferromagnetic", "net spin moment": 0.0, "spin moment of Mn": 4.14}}, {"method": "r²SCAN", "program": "our DFT code", "qualified_as": {"net spin moment": "in its own antiferromagnetic order"}, "values": {"magnetic order": "antiferromagnetic", "net spin moment": 0.0, "spin moment of Mn": 4.3}, "vCPU_hours": 0.2, "longest_run": "Our DFT code, r²SCAN relaxation (4 atoms, 108 k-points, spin-polarised, 5 steps): 37 s on 4 vCPUs (Intel Xeon)"}, {"method": "r²SCAN", "program": "VASP 6.6.1", "qualified_as": {"net spin moment": "in its own antiferromagnetic order"}, "values": {"magnetic order": "antiferromagnetic", "net spin moment": 0.0, "spin moment of Mn": 4.31}}, {"method": "r²SCAN", "program": "ABINIT 10.8.3", "qualified_as": {"net spin moment": "in its own antiferromagnetic order"}, "values": {"magnetic order": "antiferromagnetic", "net spin moment": 0.0, "spin moment of Mn": 4.31}}, {"method": "r²SCAN+D3", "program": "our DFT code", "qualified_as": {"net spin moment": "in its own antiferromagnetic order"}, "caution": "Some of these results are doubtful; see the notes after them.", "values": {"magnetic order": "antiferromagnetic", "net spin moment": 0.0, "spin moment of Mn": 4.27}, "vCPU_hours": 0.18, "longest_run": "Our DFT code, r²SCAN+D3 relaxation (2 atoms, 14×14×14 k-mesh, spin-polarised, 7 steps): 21 s on 4 vCPUs (AMD EPYC)"}, {"method": "r²SCAN+D4", "program": "our DFT code", "qualified_as": {"net spin moment": "in its own antiferromagnetic order"}, "values": {"magnetic order": "antiferromagnetic", "net spin moment": 0.0, "spin moment of Mn": 4.29}, "vCPU_hours": 0.2, "longest_run": "Our DFT code, r²SCAN+D4 relaxation (2 atoms, 14×14×14 k-mesh, spin-polarised, 8 steps): 40 s on 4 vCPUs (Intel Xeon)"}, {"method": "r²SCAN+rVV10", "program": "our DFT code", "qualified_as": {"net spin moment": "in its own antiferromagnetic order"}, "values": {"magnetic order": "antiferromagnetic", "net spin moment": 0.0, "spin moment of Mn": 4.29}, "vCPU_hours": 0.22, "longest_run": "Our DFT code, r²SCAN+rVV10 relaxation (2 atoms, 14×14×14 k-mesh, spin-polarised, 8 steps): 28 s on 4 vCPUs (AMD EPYC)"}, {"method": "SCAN", "program": "VASP 6.6.1", "qualified_as": {"net spin moment": "in its own antiferromagnetic order"}, "values": {"magnetic order": "antiferromagnetic", "net spin moment": 0.0, "spin moment of Mn": 4.29}}], "functionals with a Hubbard U": [{"method": "PBE+U", "program": "our DFT code", "qualified_as": {"net spin moment": "in its own antiferromagnetic order"}, "values": {"magnetic order": "antiferromagnetic", "net spin moment": 0.0, "spin moment of Mn": 4.45}, "vCPU_hours": 0.089, "longest_run": "Our DFT code, PBE+U relaxation (2 atoms, 14×14×14 k-mesh, spin-polarised, 6 steps): 11 s on 4 vCPUs (AMD EPYC)"}, {"method": "PBEsol with its own U and V", "program": "our DFT code", "structure_from": "r²SCAN", "calculation": "linear response for U and V", "magnetic_order_of_its_ground_state": "antiferromagnetic", "values": {"spin moment of Mn": 4.45}, "vCPU_hours": 0.059, "longest_run": "Our DFT code, PBEsol+U+V self-consistent Hubbard parameters by DFPT with ground states and bands (4 atoms, 32 k-points, 16-point q-mesh, spin-polarised): 53 s on 4 vCPUs (AMD EPYC)"}, {"method": "r²SCAN with its own U and V", "program": "our DFT code", "structure_from": "r²SCAN", "calculation": "linear response for U and V in r²SCAN", "magnetic_order_of_its_ground_state": "antiferromagnetic", "values": {"spin moment of Mn": 4.51}, "vCPU_hours": 0.85, "longest_run": "Our DFT code, r²SCAN+U+V self-consistent Hubbard parameters by finite-difference linear response in the cell and a supercell, with ground states and bands (32 atoms, 4 k-points, spin-polarised): 3.2 min on 16 vCPUs (AMD EPYC)"}], "hybrid functionals": [{"method": "B3LYP", "program": "our DFT code", "qualified_as": {"net spin moment": "in its own antiferromagnetic order"}, "values": {"magnetic order": "antiferromagnetic", "net spin moment": 0.0, "spin moment of Mn": 4.41}, "vCPU_hours": 0.7, "longest_run": "Our DFT code, r²SCAN relaxation (4 atoms, 108 k-points, spin-polarised, 5 steps): 37 s on 4 vCPUs (Intel Xeon)"}, {"method": "HSE06", "program": "our DFT code", "qualified_as": {"net spin moment": "in its own antiferromagnetic order"}, "values": {"magnetic order": "antiferromagnetic", "net spin moment": 0.0, "spin moment of Mn": 4.43}, "vCPU_hours": 0.72, "longest_run": "Our DFT code, r²SCAN relaxation (4 atoms, 108 k-points, spin-polarised, 5 steps): 37 s on 4 vCPUs (Intel Xeon)"}, {"method": "HSE06+D3", "program": "our DFT code", "qualified_as": {"net spin moment": "in its own antiferromagnetic order"}, "caution": "Some of these results are doubtful; see the notes after them.", "values": {"magnetic order": "antiferromagnetic", "net spin moment": 0.0, "spin moment of Mn": 4.37}, "vCPU_hours": 1.3, "longest_run": "Our DFT code, HSE06+D3 relaxation (4 atoms, 64 k-points, spin-polarised, 4 steps): 2.1 min on 16 vCPUs (AMD EPYC)"}, {"method": "HSEsol", "program": "our DFT code", "qualified_as": {"net spin moment": "in its own antiferromagnetic order"}, "values": {"magnetic order": "antiferromagnetic", "net spin moment": 0.0, "spin moment of Mn": 4.38}, "vCPU_hours": 0.65, "longest_run": "Our DFT code, r²SCAN relaxation (4 atoms, 108 k-points, spin-polarised, 5 steps): 37 s on 4 vCPUs (Intel Xeon)"}, {"method": "PBE0", "program": "our DFT code", "qualified_as": {"net spin moment": "in its own antiferromagnetic order"}, "values": {"magnetic order": "antiferromagnetic", "net spin moment": 0.0, "spin moment of Mn": 4.43}, "vCPU_hours": 0.7, "longest_run": "Our DFT code, r²SCAN relaxation (4 atoms, 108 k-points, spin-polarised, 5 steps): 37 s on 4 vCPUs (Intel Xeon)"}, {"method": "r²SCAN0", "program": "our DFT code", "qualified_as": {"net spin moment": "in its own antiferromagnetic order"}, "values": {"magnetic order": "antiferromagnetic", "net spin moment": 0.0, "spin moment of Mn": 4.49}, "vCPU_hours": 0.66, "longest_run": "Our DFT code, r²SCAN0 relaxation (4 atoms, 64 k-points, spin-polarised, 4 steps): 39 s on 16 vCPUs (AMD EPYC)"}, {"method": "r²SCANh", "program": "our DFT code", "qualified_as": {"net spin moment": "in its own antiferromagnetic order"}, "values": {"magnetic order": "antiferromagnetic", "net spin moment": 0.0, "spin moment of Mn": 4.4}, "vCPU_hours": 0.72, "longest_run": "Our DFT code, r²SCANh relaxation (4 atoms, 64 k-points, spin-polarised, 4 steps): 38 s on 16 vCPUs (Intel Xeon)"}]}, "without_a_value": [{"methods": ["r²SCAN-L in VASP"], "why": "Our set-up doesn't run it."}], "notes_on_the_results": {"notes_on_several_methods": [{"methods": ["AM05", "PBEsol", "optB86b-vdW", "rev-vdW-DF2", "vdW-DF-cx"], "note": "Its relaxed structure has space group P4/nmm."}, {"methods": ["PBE+D3", "revPBE+D3", "r²SCAN+D3", "HSE06+D3"], "note": "D3's coefficients change steeply with this crystal's size, which may have given it a false cell, energy, modulus or magnetic order."}]}}